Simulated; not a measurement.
{"title": "Diffusion of Au through hexagonal VN, by V vacancies", "series": ["Au in conducting nitrides, on a metal's site", "Guests in hexagonal VN, on the V site"], "method": "Plane-wave PAW DFT in our DFT code, in a neutral periodic cell of the ideal crystal, of fixed size, at 0 K, with no zero-point energy or spin–orbit coupling. The learned potential PET-OMat-S 1.0 proposed starting structures, and gives none of the values. r²SCAN relaxed them with quicker settings: a 2×2×2 k-mesh, a smearing of 0.2 eV, coarser grids, larger cores for a host's late metals, and plane waves that fade out around 390 eV. r²SCAN's energies are single points at those structures, on a 6×6×6 mesh (interpolated from a coarser one) with that cutoff at 510 eV and a search for lower electronic and magnetic states, and are extrapolated from a smearing of 0.1 eV to none. PBEsol, RPBE and optB86b-vdW gave single points on the coarse mesh, with spin only where r²SCAN has moments and with those structures stretched to each one's own lattice, and take r²SCAN's correction for the mesh.", "search": "The potential found 10 forms and tried 35 paths between them. r²SCAN then made 9 relaxations, screened the saddles that could matter by single points, and made 7 climbing-image elastic bands, from bent starts. No saddle's vibrations were calculated. The search allows one vacancy, within 4.8 Å of the guest, and at most one host atom on a wrong site, so it leaves out clusters of vacancies. This is diffusion through the perfect lattice, while in a real film grain boundaries are often much faster.", "definitions": "The migration barrier is the highest saddle of the lowest path found on which the guest can travel without end, over the defect's lowest form. The pair has to travel as a whole, so the vacancy must also get round the guest, or leave it and come back. A binding energy is positive where the two attract. The activation energies are the highest saddle over the lone guest on its site, with and without the cost of making the vacancy, and hold at low temperature while few guests are paired. But where a vacancy costs less than the binding energy, most guests on these sites are paired in equilibrium, so the one with equilibrium vacancies counts from the pair, and equals the migration barrier. Clusters aren't allowed for. A guest that prefers another sort of site has to pay that difference too. A removed host atom goes to a reservoir at either of two limits. Each is where the host meets that pure element (body-centred cubic V; N₂ gas) or, if that comes first, where the other element's vacancies cost nothing. Each method has its own limits, which are named as in r²SCAN. These are outer bounds, which ignore antisites, the host's other compounds and any that the guest would form. A relaxation volume is by how much the defect would swell the crystal at a fixed shape (which the bulk modulus also assumes), and directions are on the conventional cell's three axes.", "known_errors": "Against measurements, the main method's activation energies with equilibrium vacancies, taken at a pure element's chemical potential or midway between the two and not at these records' narrower limits, were 51% off on average (2.25 eV, and at worst 101% too high, for Mo in MoSi₂) for 10 cases in TiC, ZrC, NbC, NiAl, MoSi₂, TiSi₂, CoSi₂ and TiN, and 9 were too high. That misses our mark for the values. The other functionals erred alike. The cell's size and the search's limits explain a part. The rest, which wasn't tested, is probably that real samples are off stoichiometry, and diffuse by clusters of defects or along boundaries. So diffusion in a real film may be many decades faster. The barrier wasn't checked apart from the other terms. In tests, a final mesh 1.6 times as dense moved 9 barriers by 0.01 eV on average (0.4% of their size, and 0.03 eV at most), and 21 vacancies' formation energies by 0.03 eV on average (1.4% of their size, and 0.13 eV at most). Cells of twice the size moved 14 barriers by 0.09 eV on average (3.0% of their size, and 0.39 eV at most), and 12 vacancies' formation energies by 0.07 eV on average (2.3% of their size, and 0.29 eV at most). VASP in our DFT code's place moved 7 barriers by 0.01 eV on average (0.3% of their size, and 0.02 eV at most), and 4 vacancies' formation energies by 0.01 eV on average (0.3% of their size, and 0.02 eV at most). The search can miss a lower path or form. Of 53 routes that a test searched again, twice as hard and with other potentials, 4 ended with a saddle or a resting form over 0.1 eV lower, and 2 with one that much higher, by up to 23% of the barrier. Binding energies are less sure in proportion. The denser mesh moved 7 of them by 0.03 eV on average (9% of their size, and 0.06 eV at most), and the larger cells moved 10 by 0.04 eV (10%, and 0.14 eV at most).", "doubts": ["Some of these results are doubtful; see the notes after them."], "host": {"name": "hexagonal VN", "structure": "WC type", "space_group": "P-6m2 (187)", "r²SCAN lattice constants, Å": [2.728, 2.728, 2.633], "r²SCAN bulk modulus, GPa": 359, "supercell": "128 sites, at least 10.53 Å from their images", "formation energy, eV per atom": {"r²SCAN": -1.35, "PBEsol": -1.38, "RPBE": -0.97, "optB86b-vdW": -1.37}, "r²SCAN mean Bader charges, e": {"V": 1.49, "N": -1.49}, "r²SCAN chemical potentials, in eV from the pure elements'": {"V-rich": {"V": 0.0, "N": -2.71}, "N-rich": {"V": -2.71, "N": 0.0}}}, "values": {"migration barrier, eV": {"r²SCAN": 3.05, "PBEsol": 3.28, "RPBE": 3.0, "optB86b-vdW": 3.14}, "vacancy's formation energy, eV": {"against pure V": {"r²SCAN": 4.66, "PBEsol": 4.79, "RPBE": 4.03, "optB86b-vdW": 4.69}, "V-rich": {"r²SCAN": 4.66, "PBEsol": 4.79, "RPBE": 4.03, "optB86b-vdW": 4.69}, "N-rich": {"r²SCAN": 1.95, "PBEsol": 2.03, "RPBE": 2.08, "optB86b-vdW": 1.96}}, "activation energy with equilibrium vacancies, eV": {"V-rich": {"r²SCAN": 6.81, "PBEsol": 7.27, "RPBE": 6.24, "optB86b-vdW": 7.05}, "N-rich": {"r²SCAN": 4.1, "PBEsol": 4.52, "RPBE": 4.29, "optB86b-vdW": 4.32}}, "binding energy of the lowest pair, eV": {"r²SCAN": 0.89, "PBEsol": 0.8, "RPBE": 0.79, "optB86b-vdW": 0.78}, "activation energy at a fixed concentration of vacancies, eV": {"r²SCAN": 2.16, "PBEsol": 2.48, "RPBE": 2.21, "optB86b-vdW": 2.36}, "r²SCAN binding energy of a pair 4.72 Å apart, partly with the quicker settings, eV": -0.04, "the path's highest hop that moves the guest": {"in which": "the guest moves 2.52 Å", "its top over the lowest pair, eV": {"r²SCAN": 2.46, "PBEsol": 2.6, "RPBE": 2.32, "optB86b-vdW": 2.48}}, "directions": "That barrier is for travel within the (0 0 1) plane or any equivalent. A vacancy that goes further than 4.8 Å from the guest wasn't tried, and might open more directions at that barrier.", "migration barrier in all three dimensions (an upper bound), eV": {"r²SCAN": 3.16, "PBEsol": 3.28, "RPBE": 3.0, "optB86b-vdW": 3.16}, "agreement": "r²SCAN, PBEsol, RPBE and optB86b-vdW put the migration barrier from 3.00 to 3.28 eV, a spread of 9% of r²SCAN's value."}, "rates": {"about": "Each is log₁₀ of a rate in s⁻¹, as ν exp(−E/kT) with that functional's energy. ν is 6 THz, the frequency in a sine-shaped well of the limiting hop's r²SCAN height, length and mass. That leaves out the entropy and the number of equivalent hops, which can add two or more decades, and an error of 0.1 eV is 0.75 decades at 400 °C.", "one pair's passages over the highest saddle": {"100 °C": {"r²SCAN": -28.4, "PBEsol": -31.5, "RPBE": -27.7, "optB86b-vdW": -29.6}, "400 °C": {"r²SCAN": -10.1, "PBEsol": -11.8, "RPBE": -9.7, "optB86b-vdW": -10.7}, "800 °C": {"r²SCAN": -1.6, "PBEsol": -2.6, "RPBE": -1.3, "optB86b-vdW": -2.0}}}, "the lowest form, in r²SCAN": {"form": "The guest is on a site of V, 0.49 Å from its centre. Empty site: V (2.1 Å from the guest).", "guest's nearest atoms' distances, Å": {"N": [2.05, 2.05, 2.05, 2.56, 2.56, 2.56]}, "guest's Bader charge, e": 0.37, "guest's Bader volume, Å³": 15.8, "guest's moment, μB": 0.02, "relaxation volume, Å³": 6.2, "atoms around the guest (x y z from it, Å)": "N 0.00 1.88 0.83; N -1.63 -0.94 0.83; N 1.63 -0.94 0.83; N 0.00 1.71 -1.91; N -1.48 -0.85 -1.91; N 1.48 -0.85 -1.91; V -1.35 2.40 -0.50; V -2.75 -0.03 -0.50; V 2.75 -0.03 -0.50; V 1.40 -2.37 -0.50; V -1.40 -2.37 -0.50; V 1.35 2.40 -0.50; V 0.00 0.00 -3.07; N -2.72 1.57 0.83; N 2.72 1.57 0.83; N 0.00 -3.14 0.83; V -1.35 2.39 2.16; V -2.74 -0.02 2.16; V 1.35 2.39 2.16; V -1.39 -2.36 2.16; V 2.74 -0.02 2.16; V 1.39 -2.36 2.16"}, "the highest saddle, in r²SCAN": {"on a hop in which": "an atom of V moves 2.69 Å", "that atom's nearest atoms' distances, Å": {"N": [1.85, 1.86, 2.16, 2.16, 2.38, 2.39], "V": [2.23]}, "guest's nearest atoms' distances, Å": {"N": [2.18, 2.18, 2.25, 2.25, 2.31, 2.31], "V": [2.63, 2.63, 2.66, 2.7, 2.8, 2.8, 2.8]}, "guest's Bader charge, e": 0.33, "guest's Bader volume, Å³": 14.4, "guest's moment, μB": 0.01, "relaxation volume, Å³": 8.4, "atoms around the guest (x y z from it, Å)": "N 1.32 -0.90 -1.48; N 1.32 -0.90 1.48; N -0.12 1.74 1.42; N -0.12 1.74 -1.42; N -1.59 -0.88 1.43; N -1.59 -0.88 -1.43; V -0.12 -0.01 2.62; V -0.12 -0.01 -2.62; V 1.29 -2.33 0.00; V 1.22 2.41 0.00; V -2.80 -0.04 0.00; V -1.46 2.39 0.00; V -1.49 -2.38 0.00; N 2.53 1.61 1.39; N 2.53 1.61 -1.40; N -0.10 -3.15 1.30; N -0.10 -3.15 -1.30; N -2.83 1.57 1.30; N -2.83 1.57 -1.30"}, "path": {"about": "Energies here are r²SCAN's with the quicker settings, over form A, which is the lowest with the final ones. These hops can be repeated without end, and each round advances the guest by 2.36 Å along [1 -1 0] on average.", "forms": {"A": {"energy, eV": 0.0, "form": "The guest is on a site of V, 0.49 Å from its centre. Empty site: V (2.1 Å from the guest)."}, "B": {"energy, eV": 0.43, "form": "The guest is on a site of V, 0.1 Å from its centre. Empty site: V (2.6 Å from the guest)."}, "C": {"energy, eV": 1.12, "form": "The guest is on a site of V, 0.01 Å from its centre. Empty site: V (4.7 Å from the guest)."}}, "hops": [{"from": "B", "to": "C", "in which": "an atom of V moves 2.69 Å", "top, eV": 3.14}, {"from": "C", "to": "B", "in which": "an atom of V moves 2.69 Å", "top, eV": 3.14}, {"from": "B", "to": "B", "in which": "an atom of V moves 2.62 Å", "top, eV": 2.54}, {"from": "B", "to": "B", "in which": "the guest moves 2.52 Å", "top, eV": 2.46}]}, "notes_on_the_results": {"doubts": ["The final run for the highest saddle fell 0.14 eV into another electronic or magnetic state, and the atoms weren't relaxed again.", "The final run for another saddle fell 0.18 eV into another electronic or magnetic state, and the atoms weren't relaxed again."]}, "run_times": ["r²SCAN relaxation of the perfect supercell, in our DFT code (128 atoms): 50 s on 16 vCPUs (AMD EPYC).", "r²SCAN single points at the full cutoff, on the fine mesh with a search for lower electronic states, and on the coarse mesh, in our DFT code, 2 runs (127 to 128 atoms): 379 to 614 s each on 32 vCPUs (AMD EPYC).", "single points in PBEsol, RPBE, optB86b-vdW, in our DFT code, 2 runs (127 to 128 atoms): 97 to 128 s each on 8 vCPUs (AMD EPYC).", "relaxations of a reference crystal or molecule in each functional, in our DFT code, 8 runs (1 to 2 atoms): 8 to 26 s each on 8 vCPUs (AMD EPYC, Intel Xeon).", "a search for forms and paths with the learned potential PET-OMat-S 1.0, which only proposes structures (127 atoms): 595 s on 8 vCPUs (Intel Xeon).", "a stretch of the search for the lowest path, which is many r²SCAN relaxations and elastic bands, in our DFT code (127 atoms): 132 s on one H100.", "r²SCAN single points at the full cutoff, on the fine mesh with a search for lower electronic states, and on the coarse mesh, in our DFT code, 6 runs (127 to 128 atoms): 39 to 117 s each on one H100.", "single points in PBEsol, RPBE, optB86b-vdW, in our DFT code, 2 runs (127 to 128 atoms): 11 to 175 s each on one H100.", "a search for single sites' forms with the learned potential PET-OMat-S 1.0, which only proposes structures, 2 runs (127 to 128 atoms): 72 to 734 s each on 4 vCPUs (AMD EPYC).", "r²SCAN relaxations of one site, in our DFT code, 2 runs (127 to 128 atoms): 66 to 94 s each on 8 vCPUs (AMD EPYC, Intel Xeon 6975P-C)."]}